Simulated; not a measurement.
{"formula": "SrAl3", "space_group": "P6_3/mmc", "property": "relaxed structure and formation energy", "method": {"name": "r²SCAN", "program": "dft", "known_error": "On alloys and other crystals with few anions or none in our tests, it missed measured formation enthalpies by 0.05 eV per atom and volumes by 1.5% on average. Its competing phases and elements may have used any of our builds. Put on one zero, their energies agreed within 0.13 meV per atom in nine of ten, but about one magnetic run in fifty ended in another state."}, "notes": ["A learned potential took the relaxation's first steps, and DFT finished it. No distortion of lower symmetry was looked for, except any that an order of spins or orbitals brings, so the crystal may be unstable against one.", "The hull is built from a list of measured and predicted phases of these elements, in the same method. Most of those were relaxed by a learned potential and then loosely by DFT, which in a few left the potential's cell as it was.", "The states at the Fermi level are averaged over about 0.1 eV.", "A label such as Sr1 counts that element's sites, in the structure's order.", "The formation energy is relative to fcc Sr (ferromagnetic in r²SCAN, unlike the real metal; the moments lower that metal by about 8 meV per Sr atom) and fcc Al."], "caution": "Some of these results are doubtful; see the notes after them.", "structure": {"cell": {"a": 5.779, "c": 18.229}, "sites": [["Sr", "2c", "1/3", "2/3", 0.25], ["Sr", "4f", "1/3", "2/3", 0.0374], ["Al", "2a", 0, 0, 0], ["Al", "2b", 0, 0, 0.25], ["Al", "2d", "1/3", "2/3", 0.75], ["Al", "12k", 0.1686, 0.3372, 0.63]], "relaxed_in": "r²SCAN", "before_relaxation": {"source": "a calculated one from the Alexandria database", "space_group": "P6_3/mmc", "cell": {"a": 5.824, "c": 18.198}, "sites": [["Sr", "2c", "1/3", "2/3", 0.25], ["Sr", "4f", "1/3", "2/3", 0.0386], ["Al", "2a", 0, 0, 0], ["Al", "2b", 0, 0, 0.25], ["Al", "2d", "1/3", "2/3", 0.75], ["Al", "12k", 0.1673, 0.3346, 0.6301]]}}, "values": {"formation_energy_eV_per_atom": -0.232, "energy_above_hull_meV_per_atom": 43, "cohesive_energy_eV_per_atom": 3.37, "band_gap_eV": 0.0, "states_at_fermi_level_per_eV_per_atom": 0.42, "unenhanced_sommerfeld_coefficient_mJ_per_K2_per_mol_of_atoms": 0.99, "density_g_per_cm3": 3.19, "volume_Å3_per_atom": 21.97, "magnetic_order": "none", "dimensions_of_bonding": 3, "is_polar": false, "nearest_neighbours_Å": {"Al–Al": 2.74, "Sr–Al": 3.34}, "neighbours": {"Sr1": "18 Al (6 at 3.34 and 12 at 3.62 Å) and 2 Sr at 3.88 Å", "Sr2": "12 Al (6 at 3.35, 3 at 3.41 and 3 at 3.47 Å) and 4 Sr (3 at 3.60 and 1 at 3.88 Å)", "Al1": "6 Al at 2.91 Å and 6 Sr at 3.41 Å [icosahedron]", "Al2": "6 Al at 2.76 Å and 3 Sr at 3.34 Å", "Al3": "6 Al at 2.74 Å and 3 Sr at 3.34 Å", "Al4": "7 Al at 2.74 to 2.92 Å and 5 Sr (2 at 3.35, 1 at 3.47 and 2 at 3.62 Å) [icosahedron]"}, "lowest_mixture_of_other_formulas": [{"formula": "SrAl4", "space_group": "I4/mmm", "share_of_atoms": 0.625, "formation_energy_eV_per_atom": -0.26, "structure_is_from": "the Materials Project"}, {"formula": "SrAl2", "space_group": "Imma", "share_of_atoms": 0.375, "formation_energy_eV_per_atom": -0.3, "structure_is_from": "the Materials Project"}], "energy_above_that_mixture_meV_per_atom": 43}, "notes_on_the_results": {"notes": ["Learned potentials relaxed some other structures of this formula and put them higher, and DFT didn't calculate them, so one may still be lower.", "The relaxed crystal is itself among the listed phases, one from Alexandria.", "No moments survive from a start with parallel spins."]}, "run_times": {"relaxation_and_ground_state": ["The learned potential PET-MAD, first guess at the structure, which DFT may not use (24 atoms): 13 s on 4 vCPUs (AMD EPYC).", "r²SCAN single point, 3 runs (24 atoms): from 6 s (72 k-points, light settings) to 27 s (32 k-points, spin-polarised) on 4 vCPUs, summing to 58 s.", "r²SCAN single point (24 atoms, 243 k-points): 13 s on 16 vCPUs (AMD EPYC).", "r²SCAN relaxation (24 atoms, 98 k-points, 5 steps): 18 s on 16 vCPUs (AMD EPYC).", "r²SCAN relaxation (24 atoms, 243 k-points, 6 steps): 81 s on 4 vCPUs (Intel Xeon).", "r²SCAN single point with band energies (24 atoms, 147 k-points, bands at 57 k-points): 13 s on 16 vCPUs (AMD EPYC).", "Together these used 22 vCPU-minutes."]}}